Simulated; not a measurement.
{"formula": "SrNi10P6", "space_group": "Cmce", "property": "Bader charges", "method": {"name": "r²SCAN, with Bader's analysis of the density", "program": "our DFT code", "known_error": "In our tests on over 100 crystals, our DFT code's and VASP's mean charges of an element differed by 0.01 e in the median, and by about 0.3 e at most, in perchlorates, where our DFT code's match a calculation with all the electrons."}, "notes": ["Sites are numbered by element in the order of the structure's list, and are given only where an element's atoms differ by 0.05 e or more.", "A Bader charge is not an oxidation state: in a salt it's usually smaller, and in an alloy it also counts how the atoms share the space.", "Our own script averages the atoms' charges, and gives any maximum of the density on a bond between two like atoms of a non-metal or metalloid to those atoms.", "Electrons between the atoms, as in an electride, count as an atom's unless the density has a maximum there.", "The remaining notes are on the crystal's structure and ground state.", "A measured crystal that otherwise matches it is reported with a distortion to a lower symmetry, which the calculated one lacks."], "structure": {"cell": {"a": 6.371, "b": 15.996, "c": 8.669}, "sites": [["Sr", "4a", 0, 0, 0], ["Ni", "8e", 0.25, 0.1634, 0.25], ["Ni", "8f", 0, 0.0441, 0.6191], ["Ni", "8f", 0, 0.2069, 0.7902], ["Ni", "16g", 0.2003, 0.1736, 0.5296], ["P", "8e", 0.25, 0.3936, 0.25], ["P", "8f", 0, 0.0907, 0.3718], ["P", "8f", 0, 0.2086, 0.0723]], "relaxed_in": "r²SCAN", "starting_structure": "a calculated one from the Materials Project"}, "values": {"mean_charges_e": {"Sr": 1.49, "Ni": 0.13, "P": -0.46}, "charges_of_unlike_sites_e": {"Ni1": 0.14, "Ni2": 0.04, "Ni3": 0.23, "Ni4": 0.12, "P1": -0.49, "P2": -0.43, "P3": -0.47}, "mean_basin_volumes_Å3": {"Sr": 18.1, "Ni": 10.9, "P": 15.6}}, "ground_state": {"method": "r²SCAN", "program": "our DFT code", "energy_above_hull_meV_per_atom": 4, "magnetic_order": "none"}, "run_times": {"this_property": ["Our DFT code, r²SCAN single point with Bader charges (34 atoms, 240 k-points): 82 s on 16 vCPUs (AMD EPYC)."]}}